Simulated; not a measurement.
{"material": "amorphous SiO₂/largely crystalline HfO₂ with an oxide layer of 75% Ta and 25% In", "family": "dipole layers between amorphous silica and largely crystalline hafnia", "design": {"dopant": "In", "codopant": "Ta", "share": 75}, "added_cations_1e14_per_cm2": {"In": 1.81, "Ta": 5.44}, "method": "Learned potentials made this structure. NEP89 quenched the two films, and PET-MAD relaxed them, and then, with every mass set to 25 u, melted the middle of the stack at 5000 K, held it at 3200 K for 4.5 ps, cooled it to 1400 K in 9 ps and then to 100 K, and relaxed it. r²SCAN at 500 eV (PAW, Γ point, dipole correction) then relaxed it for up to 12 steps, towards 0.12 eV/Å. Atoms tagged 0 stayed where the potentials put them, and those tagged 2 moved as one body. The undoped stacks' and crystalline oxides' values were calculated beforehand in the DFT code, with the same PAW files. A threshold shift is the vacuum step of a blank, which is the same stack with a layer of HfO₂, less this stack's.", "check_against_measurements": "This method missed its check: for six elements, differences between mean shifts were 0.32 V off, where 0.25 was allowed and predicting no change gives 0.44. That supports a large change's direction, and not its size. The other quantities are unchecked. No measured shift was compared for In.", "limits": "There is no silicon channel, gate metal or fixed charge, and the layer was put at the interface by hand. The potentials have no explicit long-range electrostatics. PET-MAD's energies favour large dipoles more than r²SCAN's do, so it probably exaggerates differences between layers. The slab's free faces can set its gap. The melt's height is fixed by an assumed volume for each oxide, which the added thickness mostly repeats.", "note": "This is one small glass. Its step scatters from glass to glass by 0.6 to 1.2 V, depending on the layer, so only the mean of many is a prediction. A state's shares are as the DFT code divides it among the atoms, and another division would give other shares.", "zero_of_the_shifts": "The blank only adds HfO₂ to HfO₂, which should shift nothing, yet its vacuum step lies 0.26 ± 0.05 V from that of the stack with no layer, for an unknown cause. So the zero of these shifts is unsure by about that much, and those from the blank were mostly more negative than the measured ones. This layer's mean shift is negative from the blank and positive from the stack with no layer, so the calculation doesn't show which way it moves a threshold.", "threshold_shift_of_all_cells_V": {"mean": -0.148, "standard_error": 0.063, "cells": 125, "mean_from_the_stack_with_no_layer": 0.108}, "r2SCAN": {"vacuum_step_hafnia_less_silica_eV": -1.117, "slab_gap_eV": 3.554, "highest_filled_state_shares": {"O": 0.93, "Si": 0.0, "Hf": 0.03, "Ta": 0.03, "In": 0.02}, "lowest_empty_state_shares": {"O": 0.48, "Si": 0.04, "Hf": 0.0, "Ta": 0.1, "In": 0.37}, "threshold_shift_V": -0.712, "largest_force_left_eV_per_angstrom": 0.079, "dopants": {"In": {"effective_coordination_number": 4.57, "oxygen_bond_angstrom": 2.1, "share_of_its_oxygens_on_Si": 0.3, "share_of_its_oxygens_on_Hf": 0.4}, "Ta": {"effective_coordination_number": 4.57, "oxygen_bond_angstrom": 1.905, "share_of_its_oxygens_on_Si": 0.38, "share_of_its_oxygens_on_Hf": 0.38}}, "Si_O_Si_bridges": 42, "oxygens_on_one_Si": 12, "O_O_bonds": 0}, "structure_from_the_learned_potentials": {"cell_angstrom": [10.5, 10.5, 30.0], "elements": "O O Si O O Si O O O O Si Si O Si O O Si Si Si O Si O O O Si Si O O O O Si Si O O O O Si O O O O O Si O Si Si O Si O O O O Si O O O O O O O O Si O Si Si Si O O Si O O O O O Hf O O O O O O Hf Hf Hf Hf O Hf Hf O O O O O O O Hf O Hf O O O O O O Hf O Hf Hf O O Hf O Hf O O O O O Hf Hf Hf O O Hf O O O Hf O O O Hf Hf O O Hf O O O O Hf Hf O O O Ta O O O O Ta Ta O Ta In Ta O O O O O O O O O O O In O Ta", "tags": "10011100110111100111001010010100011010000001010000110001011001111111010121122121211112211111222221211221122211222122111111112222111221221211222211111111111111111111111111", "positions_angstrom": [[10.354, 6.448, 12.047], [4.109, 6.675, 7.614], [1.584, 4.051, 8.138], [9.673, 0.107, 12.142], [7.694, 6.147, 10.983], [2.13, 3.256, 10.922], [2.352, 7.379, 5.861], [8.678, 5.124, 7.755], [4.965, 0.319, 10.48], [8.672, 3.371, 9.814], [1.629, 8.667, 6.582], [8.746, 6.72, 12.088], [9.34, 5.969, 20.948], [1.467, 8.89, 9.729], [5.298, 9.272, 16.997], [1.655, 8.47, 8.208], [7.398, 9.168, 8.671], [0.081, 10.071, 13.424], [9.173, 9.567, 11.012], [5.382, 6.264, 17.074], [3.836, 0.393, 6.439], [2.869, 3.189, 7.67], [2.533, 6.453, 12.791], [0.127, 3.354, 7.973], [3.782, 5.443, 12.436], [7.943, 5.652, 6.391], [7.91, 9.407, 5.571], [1.784, 7.629, 10.678], [6.96, 10.434, 7.75], [10.424, 9.291, 10.044], [5.672, 6.67, 8.034], [6.789, 10.482, 6.13], [5.194, 10.15, 5.889], [2.962, 2.048, 10.217], [0.812, 0.945, 13.893], [5.534, 3.272, 6.796], [1.278, 7.314, 12.177], [0.074, 8.82, 6.094], [6.182, 8.06, 8.73], [6.534, 6.389, 6.703], [7.602, 4.289, 5.518], [2.514, 9.981, 6.187], [3.943, 3.288, 6.44], [2.497, 10.077, 10.009], [9.007, 8.393, 6.296], [1.938, 9.268, 16.903], [3.984, 0.674, 8.045], [2.973, 6.073, 6.608], [8.116, 2.613, 7.421], [3.692, 1.853, 5.686], [0.859, 2.85, 11.809], [1.719, 4.288, 9.735], [9.042, 3.619, 8.269], [3.614, 4.779, 5.786], [7.008, 1.477, 5.485], [4.949, 6.064, 11.436], [8.846, 6.849, 5.744], [3.213, 4.064, 11.828], [8.744, 3.214, 12.4], [8.65, 8.45, 7.895], [5.913, 5.393, 9.002], [3.618, 0.686, 9.649], [6.353, 9.973, 12.671], [7.81, 2.988, 11.136], [5.905, 0.698, 11.756], [6.234, 5.422, 10.632], [8.043, 6.603, 13.578], [6.45, 3.919, 11.168], [7.038, 2.917, 6.255], [7.888, 9.769, 10.066], [1.665, 5.462, 7.36], [4.598, 4.874, 13.746], [0.512, 5.97, 24.508], [1.236, 2.323, 17.222], [2.983, 4.076, 20.365], [8.153, 7.711, 22.5], [5.432, 0.716, 22.695], [7.769, 0.379, 16.017], [8.197, 2.46, 24.454], [4.017, 9.527, 20.802], [0.507, 2.47, 24.514], [5.086, 9.57, 18.996], [2.731, 7.892, 20.417], [5.24, 6.136, 19.09], [5.407, 2.273, 19.127], [0.505, 9.473, 24.515], [6.905, 4.211, 24.081], [8.086, 7.522, 20.368], [9.076, 9.42, 20.748], [8.845, 2.003, 18.047], [1.447, 3.401, 14.399], [0.284, 9.1, 16.985], [8.153, 4.209, 22.496], [8.197, 9.456, 24.46], [5.432, 4.216, 22.691], [1.655, 7.721, 24.086], [0.182, 0.718, 22.698], [2.444, 0.599, 20.343], [2.903, 7.727, 22.499], [4.181, 2.457, 20.888], [9.46, 4.314, 18.791], [8.153, 0.708, 22.502], [5.432, 7.719, 22.693], [0.23, 0.696, 19.42], [1.966, 1.82, 15.519], [0.18, 7.721, 22.699], [4.317, 2.466, 22.98], [6.903, 7.711, 24.084], [5.006, 1.758, 12.659], [6.936, 5.665, 20.024], [1.653, 0.721, 24.089], [8.202, 5.955, 24.454], [9.568, 2.465, 22.983], [7.057, 2.665, 20.166], [5.756, 2.464, 24.508], [2.948, 9.472, 24.459], [1.131, 7.322, 19.486], [4.53, 4.194, 19.001], [8.308, 4.219, 20.412], [0.082, 9.155, 19.213], [0.311, 2.735, 18.888], [10.283, 6.291, 16.387], [9.212, 7.533, 18.761], [8.43, 0.88, 19.897], [2.904, 4.219, 22.495], [2.953, 5.971, 24.45], [2.95, 2.474, 24.457], [9.57, 5.965, 22.982], [2.166, 9.561, 18.506], [1.708, 2.463, 20.41], [3.838, 6.026, 20.776], [9.566, 9.468, 22.986], [6.902, 0.711, 24.086], [8.081, 4.436, 16.294], [5.76, 5.964, 24.505], [4.32, 5.968, 22.977], [6.261, 2.453, 17.342], [0.182, 4.216, 22.697], [1.564, 4.527, 19.028], [1.406, 9.428, 20.889], [1.658, 4.218, 24.084], [4.316, 9.468, 22.984], [5.755, 9.464, 24.512], [2.903, 0.725, 22.502], [2.687, 7.898, 16.386], [4.594, 7.747, 16.258], [9.8, 4.797, 14.148], [7.933, 7.862, 15.846], [8.647, 8.338, 11.96], [2.378, 10.401, 15.9], [10.34, 2.992, 13.528], [7.905, 2.369, 16.394], [6.664, 2.813, 14.74], [8.867, 5.802, 15.359], [7.047, 8.519, 13.845], [8.854, 9.432, 16.43], [9.58, 9.533, 14.584], [7.191, 1.505, 11.177], [5.224, 7.83, 14.544], [3.955, 0.845, 18.877], [3.972, 7.707, 18.8], [3.887, 2.373, 15.315], [8.741, 9.938, 18.266], [0.966, 8.74, 12.95], [6.498, 0.375, 19.482], [6.324, 8.045, 19.599], [9.48, 2.503, 20.797], [0.12, 5.95, 18.393], [9.38, 2.313, 15.07], [5.026, 3.016, 14.042]]}, "structure_after_r2SCAN": {"cell_angstrom": [10.5, 10.5, 30.0], "elements": "O O Si O O Si O O O O Si Si O Si O O Si Si Si O Si O O O Si Si O O O O Si Si O O O O Si O O O O O Si O Si Si O Si O O O O Si O O O O O O O O Si O Si Si Si O O Si O O O O O Hf O O O O O O Hf Hf Hf Hf O Hf Hf O O O O O O O Hf O Hf O O O O O O Hf O Hf Hf O O Hf O Hf O O O O O Hf Hf Hf O O Hf O O O Hf O O O Hf Hf O O Hf O O O O Hf Hf O O O Ta O O O O Ta Ta O Ta In Ta O O O O O O O O O O O In O Ta", "tags": "10011100110111100111001010010100011010000001010000110001011001111111010121122121211112211111222221211221122211222122111111112222111221221211222211111111111111111111111111", "positions_angstrom": [[10.468, 6.453, 11.956], [4.109, 6.675, 7.614], [1.584, 4.051, 8.138], [9.772, 0.055, 12.106], [7.818, 6.14, 10.852], [2.278, 3.272, 10.876], [2.352, 7.379, 5.861], [8.678, 5.124, 7.755], [4.996, 0.212, 10.447], [8.697, 3.353, 9.806], [1.629, 8.667, 6.582], [8.849, 6.671, 12.003], [9.5, 5.827, 20.755], [1.516, 8.868, 9.732], [5.429, 9.113, 16.794], [1.655, 8.47, 8.208], [7.398, 9.168, 8.671], [0.252, 10.031, 13.339], [9.217, 9.513, 11.006], [5.552, 6.092, 16.884], [3.836, 0.393, 6.439], [2.869, 3.189, 7.67], [2.65, 6.423, 12.772], [0.127, 3.354, 7.973], [3.925, 5.441, 12.437], [7.943, 5.652, 6.391], [7.91, 9.407, 5.571], [1.951, 7.604, 10.631], [6.96, 10.434, 7.75], [10.454, 9.153, 10.056], [5.672, 6.67, 8.034], [6.789, 10.482, 6.13], [5.194, 10.15, 5.889], [3.117, 2.072, 10.188], [1.026, 0.888, 13.747], [5.534, 3.272, 6.796], [1.416, 7.275, 12.118], [0.074, 8.82, 6.094], [6.182, 8.06, 8.73], [6.534, 6.389, 6.703], [7.602, 4.289, 5.518], [2.514, 9.981, 6.187], [3.943, 3.288, 6.44], [2.461, 10.127, 10.01], [9.007, 8.393, 6.296], [2.072, 9.125, 16.75], [3.984, 0.674, 8.045], [2.973, 6.073, 6.608], [8.116, 2.613, 7.421], [3.692, 1.853, 5.686], [1.016, 2.829, 11.749], [1.78, 4.297, 9.72], [9.042, 3.619, 8.269], [3.614, 4.779, 5.786], [7.008, 1.477, 5.485], [5.1, 6.095, 11.467], [8.846, 6.849, 5.744], [3.37, 4.094, 11.749], [8.866, 3.084, 12.362], [8.65, 8.45, 7.895], [5.913, 5.393, 9.002], [3.656, 0.659, 9.646], [6.408, 9.917, 12.625], [7.871, 2.938, 11.138], [5.936, 0.636, 11.712], [6.331, 5.42, 10.613], [8.112, 6.447, 13.455], [6.556, 3.936, 11.211], [7.038, 2.917, 6.255], [7.929, 9.735, 10.068], [1.665, 5.462, 7.36], [4.7, 4.825, 13.743], [0.668, 5.831, 24.316], [1.425, 2.158, 17.084], [3.153, 3.941, 20.174], [8.308, 7.572, 22.307], [5.588, 0.577, 22.502], [7.904, 0.263, 15.881], [8.353, 2.321, 24.262], [4.191, 9.371, 20.598], [0.663, 2.331, 24.321], [5.254, 9.431, 18.79], [2.905, 7.744, 20.213], [5.41, 5.98, 18.884], [5.571, 2.132, 18.961], [0.661, 9.334, 24.322], [7.06, 4.072, 23.889], [8.228, 7.373, 20.182], [9.23, 9.272, 20.578], [9.016, 1.869, 17.879], [1.629, 3.326, 14.339], [0.43, 8.975, 16.882], [8.308, 4.07, 22.304], [8.353, 9.318, 24.267], [5.588, 4.077, 22.499], [1.81, 7.582, 23.893], [0.338, 0.579, 22.505], [2.6, 0.446, 20.145], [3.058, 7.588, 22.306], [4.361, 2.331, 20.703], [9.626, 4.176, 18.603], [8.308, 0.569, 22.309], [5.588, 7.58, 22.501], [0.431, 0.552, 19.256], [2.177, 1.704, 15.389], [0.336, 7.582, 22.506], [4.472, 2.328, 22.788], [7.059, 7.573, 23.892], [5.029, 1.697, 12.595], [7.117, 5.52, 19.799], [1.808, 0.582, 23.896], [8.358, 5.816, 24.262], [9.724, 2.326, 22.79], [7.228, 2.51, 19.996], [5.912, 2.325, 24.316], [3.104, 9.333, 24.266], [1.292, 7.18, 19.303], [4.688, 4.049, 18.811], [8.472, 4.077, 20.219], [0.243, 9.02, 19.066], [0.482, 2.598, 18.732], [10.381, 6.251, 16.224], [9.353, 7.407, 18.58], [8.582, 0.736, 19.734], [3.059, 4.08, 22.303], [3.109, 5.832, 24.257], [3.106, 2.335, 24.265], [9.726, 5.826, 22.79], [2.362, 9.407, 18.347], [1.898, 2.323, 20.223], [4.012, 5.892, 20.578], [9.722, 9.329, 22.793], [7.057, 0.572, 23.893], [8.243, 4.318, 16.154], [5.915, 5.826, 24.313], [4.476, 5.829, 22.784], [6.419, 2.361, 17.179], [0.338, 4.077, 22.505], [1.719, 4.397, 18.864], [1.582, 9.272, 20.719], [1.813, 4.08, 23.891], [4.471, 9.329, 22.792], [5.91, 9.325, 24.32], [3.059, 0.586, 22.31], [2.77, 7.735, 16.228], [4.678, 7.571, 16.133], [9.973, 4.723, 14.022], [8.02, 7.786, 15.663], [8.69, 8.298, 11.976], [2.506, 10.257, 15.739], [10.516, 2.931, 13.457], [8.057, 2.237, 16.248], [6.83, 2.712, 14.583], [8.976, 5.701, 15.219], [7.042, 8.384, 13.745], [9.0, 9.313, 16.291], [9.82, 9.491, 14.539], [7.201, 1.477, 11.125], [5.241, 7.642, 14.388], [4.128, 0.707, 18.696], [4.134, 7.542, 18.558], [4.092, 2.273, 15.281], [8.905, 9.83, 18.124], [1.125, 8.708, 12.867], [6.664, 0.236, 19.267], [6.46, 7.894, 19.424], [9.658, 2.369, 20.604], [0.271, 5.821, 18.21], [9.566, 2.202, 14.97], [5.163, 2.956, 13.973]]}, "run_times": ["melt and quench of 2 cells with the learned potential PET-MAD, 64 runs (170 atoms): 2,376 to 5,275 s each on 4 vCPUs (AMD EPYC, Intel Xeon).", "r²SCAN relaxation, 128 runs (170 atoms): 103 to 959 s each on 16 vCPUs (AMD EPYC, Intel Xeon).", "HSE06 single point, 4 runs (170 atoms): 453 to 756 s each on 16 vCPUs (AMD EPYC, Intel Xeon)."]}